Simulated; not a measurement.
{"formula": "Gd3Y13O24", "space_group": "C2", "property": "relaxed structure and formation energy", "method": {"name": "r²SCAN", "program": "dft", "known_error": "On oxides and halides in our tests, it missed measured formation enthalpies by 0.07 eV per atom and volumes by 1% on average. Its competing phases and elements may have used any of our builds. Put on one zero, their energies agreed within 0.13 meV per atom in nine of ten, but about one magnetic run in fifty ended in another state."}, "notes": ["A learned potential took the relaxation's first steps, and DFT finished it. No distortion of lower symmetry was looked for, except any that an order of spins or orbitals brings, so the crystal may be unstable against one.", "The hull is built from a list of measured and predicted phases of these elements, in the same method. Most of those were relaxed by a learned potential and then loosely by DFT, which in a few left the potential's cell as it was.", "In our tests the cohesive energies of 22 transition metals missed by 0.4 eV per atom on average, and a compound carries its elements' errors in proportion.", "A label such as Gd1 counts that element's sites, in the structure's order.", "The formation energy is relative to ferromagnetic hcp Gd, hcp Y (ferromagnetic in r²SCAN, unlike the real metal; the moments lower that metal by about 40 meV per Y atom) and O₂ molecules.", "The relaxed crystal is itself among the listed phases, one from the Materials Project.", "The gap in r²SCAN is typically 20 to 30% too narrow, by our tests.", "r²SCAN can choose the wrong magnetic order, or give one to a crystal that really has none."], "caution": "Some of these results are doubtful; see the notes after them.", "structure": {"cell": {"a": 15.044, "b": 10.648, "c": 10.641, "beta": 134.94}, "sites": [["Gd", "2a", 0, 0, 0], ["Gd", "4c", 0.2178, 0.5314, 0.968], ["Y", "2a", 0, 0.4981, 0], ["Y", "2b", 0, 0.064, 0.5], ["Y", "2b", 0, 0.5648, 0.5], ["Y", "4c", 0.0017, 0.2825, 0.253], ["Y", "4c", 0.0014, 0.7808, 0.251], ["Y", "4c", 0.2179, 0.0319, 0.4684], ["Y", "4c", 0.2495, 0.7822, 0.7164], ["Y", "4c", 0.2497, 0.281, 0.7818], ["O", "4c", 0.0979, 0.411, 0.7054], ["O", "4c", 0.0978, 0.6519, 0.99], ["O", "4c", 0.0983, 0.9116, 0.4887], ["O", "4c", 0.1, 0.1533, 0.2111], ["O", "4c", 0.1281, 0.1422, 0.7789], ["O", "4c", 0.1291, 0.9189, 0.9773], ["O", "4c", 0.1302, 0.423, 0.2818], ["O", "4c", 0.13, 0.6408, 0.4784], ["O", "4c", 0.1387, 0.3776, 0.0193], ["O", "4c", 0.1389, 0.6848, 0.7581], ["O", "4c", 0.1411, 0.1825, 0.5215], ["O", "4c", 0.1432, 0.8797, 0.2647]], "relaxed_in": "r²SCAN", "before_relaxation": {"source": "a calculated one from the Materials Project", "space_group": "C2", "cell": {"a": 15.042, "b": 10.646, "c": 10.64, "beta": 134.95}, "sites": [["Gd", "2a", 0, 0, 0], ["Gd", "4c", 0.2178, 0.5316, 0.968], ["Y", "2a", 0, 0.4985, 0], ["Y", "2b", 0, 0.0643, 0.5], ["Y", "2b", 0, 0.5646, 0.5], ["Y", "4c", 0.0014, 0.2825, 0.2525], ["Y", "4c", 0.0012, 0.7811, 0.2511], ["Y", "4c", 0.218, 0.032, 0.4686], ["Y", "4c", 0.2495, 0.7823, 0.7162], ["Y", "4c", 0.2497, 0.2812, 0.7814], ["O", "4c", 0.0977, 0.4111, 0.7053], ["O", "4c", 0.0976, 0.6523, 0.9899], ["O", "4c", 0.0982, 0.9119, 0.4888], ["O", "4c", 0.1, 0.1534, 0.2111], ["O", "4c", 0.1282, 0.1425, 0.7789], ["O", "4c", 0.1293, 0.919, 0.9774], ["O", "4c", 0.1301, 0.4231, 0.2818], ["O", "4c", 0.1299, 0.6408, 0.4782], ["O", "4c", 0.1388, 0.3778, 0.0198], ["O", "4c", 0.1391, 0.6851, 0.7579], ["O", "4c", 0.141, 0.1828, 0.5213], ["O", "4c", 0.1431, 0.8796, 0.2647]]}}, "values": {"formation_energy_eV_per_atom": -3.843, "energy_above_hull_meV_per_atom": 1, "cohesive_energy_eV_per_atom": 7.19, "band_gap_eV": 4.4, "gap_is_direct": false, "least_direct_gap_eV": 4.45, "density_g_per_cm3": 5.54, "volume_Å3_per_atom": 15.08, "magnetic_order": "ferrimagnetic", "kind_of_order_is_decided_in_this_method": false, "net_moment_μB_per_formula_unit": 7.0, "dimensions_of_bonding": 3, "is_polar": true, "nearest_neighbours_Å": {"Y–O": 2.25, "Gd–O": 2.28}, "neighbours": {"Gd1 and Gd2": "6 O at 2.28 to 2.38 Å", "Y1, Y2, Y3, Y4, Y5, Y6, Y7 and Y8": "6 O at 2.25 to 2.34 Å", "O1, O2, O4, O5, O9 and O10": "3 Y at 2.25 to 2.34 Å and 1 Gd at 2.28 to 2.36 Å", "O3, O7, O8 and O11": "4 Y at 2.25 to 2.34 Å", "O6": "2 Gd at 2.28 and 2.29 Å and 2 Y at 2.28 and 2.33 Å", "O12": "3 Y (1 at 2.25, 1 at 2.27 and 1 at 2.29 Å) and 1 Gd at 2.38 Å"}, "shortest_distances_of_other_pairs_Å": {"Y–Y": 3.51, "Gd–Y": 3.53}, "lowest_mixture_of_other_formulas": [{"formula": "Y2O3", "space_group": "Ia-3", "share_of_atoms": 0.812, "formation_energy_eV_per_atom": -3.871, "structure_is_from": "the Materials Project"}, {"formula": "Gd2O3", "space_group": "Ia-3", "share_of_atoms": 0.188, "formation_energy_eV_per_atom": -3.722, "structure_is_from": "the Materials Project"}], "energy_above_that_mixture_meV_per_atom": 1}, "notes_on_the_results": {"notes": ["The lowest orders that were compared lie within 1 meV per magnetic atom of each other, so in this method the crystal would order only below about 10 K, if at all, unless other pairs of spins couple more strongly.", "Through its 6 O, Gd1 shares edges with 6 Y, and corners with 2 Gd (Gd–O–Gd 124°) and 4 Y. Through its 6 O, Gd2 shares edges with 6 Y, and corners with 1 Gd (Gd–O–Gd 124°) and 5 Y. Through its 6 O, each Y shares edges with 0 to 3 Gd and 3 to 6 Y, and corners with 0 to 3 Gd and 3 to 6 Y (Y–O–Y 123 to 127°).", "Another structure of this formula, one from the Materials Project in space group P1, is level with the crystal, and has nearly the same volume.", "The magnetic order is undecided, since the lowest states are too close to rank with confidence.", "The band gap runs from the top of the valence bands at a point near k = (0.49, 0, −0.47) in the majority spin to the bottom of the conduction bands at Γ in the other. At their nearest, the two edges' k-points lie 0.28 Å⁻¹ apart. The least direct gap within one spin lies at Γ. Here k is in the reciprocal axes of the conventional cell."]}, "run_times": {"relaxation_and_ground_state": ["The learned potential PET-OMat, first guess at the structure, which DFT may not use (40 atoms): 9 s on 4 vCPUs (AMD EPYC).", "r²SCAN single point, 16 runs (spin-polarised): from 21 s (40 atoms, 24 k-points, light settings) to 2.2 min (80 atoms, 36 k-points) on 16 vCPUs (AMD EPYC), summing to 13 min.", "r²SCAN relaxation (40 atoms, 24 k-points, spin-polarised, 6 steps): 45 s on 16 vCPUs (AMD EPYC).", "r²SCAN single point with band energies, 3 runs (40 atoms, 72 k-points, spin-polarised): from 81 s (bands at 17 k-points) to 2.4 min (bands at 70 k-points) on 16 vCPUs (AMD EPYC), summing to 5.2 min.", "Together these used 5.1 vCPU-hours."]}}